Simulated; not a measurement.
{"formula": "Rb2ZnPu3O12", "space_group": "P-1", "property": "orbital make-up of the electronic states", "method": {"name": "r²SCAN+U (U = 1 eV on Pu), with Löwdin's projections of the states", "program": "dft", "known_error": "We haven't tested it with a U on an f shell, and without a U another choice of orbitals often changes a share by 10 to 60% of itself, and typically moves a centre by 0.1 eV, or by 0.3 for an early metal's d and 0.7 for a metal's p."}, "notes": ["The DFT code projects the states on free atoms' orbitals, made orthogonal by Löwdin's method, and our own script averages over energy, so counts and shares are approximate.", "A shell's centre is the mean energy of the middle 80% of its filled states, over all its element's atoms, and its marks are the means around their 10% and 90% points. Its count includes its share of the bonds, so a formally empty shell has one too.", "What a shell has below the lowest energy that is counted, as in the 2s bands of N, O and F, is left out, so its count can be short.", "In our tests against measurement (in arXiv:1505.05245 and arXiv:2007.11150), r²SCAN put the d states of Zn and Cd 1.6 to 3.2 eV too high.", "Energies are from the valence-band top, and states are counted down to −12 eV, or −17 for Rb 4p and Zn 3d. A shell may have gaps between its marks, so its centre is a mean and needn't be a level. Weight in a distant band can pull a mark far out, and the centre too.", "The U lowers the filled states of the shell that it acts on and raises the empty ones, so these figures depend on its size.", "In reality the 5f states of Pu are much changed by spin–orbit coupling and by correlation, which are left out, so their figures are only a rough guide.", "The shares of the highest filled and the lowest empty state are means over any states that are degenerate with them. Those within 0.3 eV can differ, since a flatter band nearby can outweigh that state.", "The rest of the states lies in shells that aren't named, such as most elements' outer s, or in no orbital, as between the atoms. Most metals' empty p shells aren't projected on, so their neighbours' counts and shares take in part of that weight.", "The d shell of Pu is wide enough to take in part of the neighbours' states, so its weight in the filled states can be too high.", "These states are calculated without spin–orbit coupling, which would split Rb 4p.", "The remaining notes are on the crystal's structure and ground state.", "With spin–orbit coupling a gap in r²SCAN+U is usually too narrow, so it needn't be nearer the real one than the gap without.", "r²SCAN+U can choose the wrong magnetic order, or give one to a crystal that really has none.", "With a U, an order of the f orbitals can distort a crystal far more than it really does."], "caution": "The crystal's structure or ground state is in some doubt; see the notes after the results.", "structure": {"cell": {"a": 7.289, "b": 7.33, "c": 7.368, "alpha": 65.01, "beta": 64.63, "gamma": 64.95}, "sites": [["Rb", "2i", 0.3646, 0.3882, 0.3574], ["Zn", "1a", 0, 0, 0], ["Pu", "1b", 0, 0, 0.5], ["Pu", "1c", 0, 0.5, 0], ["Pu", "1d", 0.5, 0, 0], ["O", "2i", 0.0485, 0.073, 0.6841], ["O", "2i", 0.0549, 0.663, 0.6965], ["O", "2i", 0.0699, 0.6866, 0.0524], ["O", "2i", 0.3006, 0.9334, 0.3512], ["O", "2i", 0.3236, 0.9459, 0.9236], ["O", "2i", 0.3295, 0.3185, 0.9338]], "relaxed_in": "r²SCAN+U (U = 1 eV on Pu)", "starting_structure": "a calculated one from the Alexandria database"}, "values": {"filled_shells": {"Rb 4p": {"electrons_per_atom": 6.0, "centre_eV": -9.82, "lower_mark_eV": -9.9, "upper_mark_eV": -9.8}, "Zn 3d": {"electrons_per_atom": 9.9, "centre_eV": -4.95, "lower_mark_eV": -5.8, "upper_mark_eV": -2.6}, "Pu 6d": {"electrons_per_atom": 1.6, "centre_eV": -3.71, "lower_mark_eV": -5.1, "upper_mark_eV": -2.3}, "Pu 5f": {"electrons_per_atom": 4.8, "centre_eV": -2.17, "lower_mark_eV": -3.7, "upper_mark_eV": -0.8}, "O 2p": {"electrons_per_atom": 4.5, "centre_eV": -2.68, "lower_mark_eV": -4.7, "upper_mark_eV": -0.8}}, "shares_within_0.3_eV_of_the_valence_band_top_percent": {"Pu 5f": 53, "O 2p": 42, "Pu 6d": 1, "the rest": 4}, "shares_within_0.3_eV_of_the_conduction_band_bottom_percent": {"Pu 5f": 83, "O 2p": 13, "Pu 6d": 1, "the rest": 3}, "shares_of_the_highest_filled_state_percent": {"Pu 5f": 52, "O 2p": 43, "Zn 3d": 1, "the rest": 5}, "shares_of_the_lowest_empty_state_percent": {"Pu 5f": 86, "O 2p": 10, "the rest": 4}, "other_spins_edge_below_the_valence_band_top_eV": 0.37, "other_spins_edge_above_the_conduction_band_bottom_eV": 0.13, "top_and_bottom_have_opposite_spins": false}, "ground_state": {"method": "r²SCAN+U", "program": "dft", "energy_above_hull_meV_per_atom": 91, "magnetic_order": "ferrimagnetic", "kind_of_order_is_decided_in_this_method": false}, "notes_on_the_results": {"notes": ["The highest energy at which Rb 4p holds most of the states is −9.77 eV, and the next band begins 3.60 eV above that.", "The remaining notes are on the crystal's structure and ground state.", "The crystal's relaxation began in space group R-3m with 18 atoms in the primitive cell, and didn't keep that symmetry.", "The ground state's moments on plutonium are the spins alone, without the orbital moments that spin–orbit coupling brings. The real moments on plutonium, and their order, may be quite different, or they may vanish.", "The magnetic order is undecided, since the lowest states are too close to rank with confidence.", "The gap depends on the order: in r²SCAN+U and on the same k-points, another state, with opposed spins and no net moment, has a gap that is 0.05 eV wider.", "The electrons with a U may settle in several states, and this is the lowest that a search found in this cell."]}, "run_times": {"this_property": ["r²SCAN+U single point with density of states (18 atoms, 4×4×4 k-mesh, 9×9×9 k-mesh for the density of states, spin-polarised): 7.5 min on 16 vCPUs (Intel Xeon)."]}}